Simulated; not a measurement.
{"property": "core-level binding energies and their shifts (XPS)", "surface": "hydroxylated monoclinic ZrO₂(-111), with 4.5 bridging OH per nm²", "species": "IMe (1,3-dimethylimidazol-2-ylidene), adsorbed whole. 1 of its C is bonded to 1 Zr of the surface. Within the slab 1 Zr–O bond opened.", "structure_from": "r²SCAN+rVV10 in our DFT code relaxed it, after a search with a learned potential. It's the lowest structure found in which the adsorbate stays whole, and its reactions, which may lead lower, weren't searched for. In that functional it lies at -1.56 eV from the clean slab and the free adsorbate.", "series": ["Core levels after adsorption of IMe on hydroxylated crystalline oxides, changing the oxide"], "slab": "The slab was cut from the bulk crystal, with 3 trilayers, of which the lowest is held. Water was split on it, at places that were sought with the learned potential PET-MAD and ranked in r²SCAN+rVV10. Its back has the same ending, which is held too. Here its cell has 20 H, 78 O, 36 Zr, 5 C and 2 N in all, on 1.33 nm², which makes 0.75 of the added species per nm². Every OH bridges two Zr, whereas half of those on the like face of HfO₂ are terminal, so the two differ in their sites as well as their cation.", "definition": "A binding energy is the energy that takes one electron out of that atom's core shell, with the other electrons relaxed and the nuclei held, as in the main line of an X-ray photoelectron spectrum (XPS). It counts from the clean face's vacuum level, with the substrate's own lines held where they are on the clean face, as spectra are aligned in practice. A measured spectrum counts from the sample's Fermi level, and so lies several eV lower, so it's the distances between the lines here, the substrate's included, that compare with one. A shift is this line less the other, so that a positive one is a higher binding energy. Its initial-state part is the change in the depth of the shell's Kohn–Sham level without a hole, and its final-state part is the rest, which is negative where the hole is better screened. Satellites, multiplets and vibrations are left out.", "method": "Plane-wave PAW DFT in VASP 6.6.1, in r²SCAN, HSE06 and PBEsol, all on that one structure, with a cutoff of 450 eV, real-space projectors, Gaussian smearing of 0.05 eV, the Γ point, and the Coulomb kernel cut off across the vacuum. The PAW files are H, O, Zr_sv, C and N_GW. Each energy is the difference of two self-consistent total energies, with and without the hole (ΔSCF). The hole is spherical and has no spin, and the rest of the core is frozen. The runs have no spin. The electron leaves the slab. Our own classical correction turns the thin slab, with a hole in every cell, into a thick solid with one hole. It treats the hole as a charge in a layered dielectric (after Komsa and Pasquarello, Phys. Rev. Lett. 110, 095505, 2013), whose permittivity is the slab's own answer to a field in r²SCAN. With a hole the bands' fillings are held, with few or no empty bands, so VASP's warnings of too few bands and of their order are expected. The energy is minimised until a step gains under 3 meV, or for at most 16 steps (twice, if those still gain over 30), in PBEsol from the ground state's orbitals, and then in each other functional from the last one's. That aims at the state which grows out of the ground state, though where the hole pulls an empty level down, electrons can drift into it. Charges are Bader's, from critic2, and count the hole's own. They're only a rough guide to a shift, since a hole makes its atom's basin swell, and the border between two atoms of one element moves easily. So a species' gain of Bader electrons overstates what the hole draws from the slab, most of all where its atom is bonded to the surface. A bond here is a distance within about 0.4 Å of the sum of two covalent radii.", "scale": "The calculation gives only differences, so each functional is made to match one measured line of each element, which no shift depends on: C 1s at 290.84 eV in CH4 gas (as given by Wang and Chong, 2025); N 1s at 405.52 eV in NH3 gas (as given by Jana and Herbert, 2023); Zr 3d5/2 at 178.8 eV from the Fermi level in zirconium (as given by the X-Ray Data Booklet), with HSE06 made to match r²SCAN on ZrCl4 gas instead; O 1s at 539.9 eV in H2O gas (as given by Ozaki et al., 2016). ", "known_errors": "Our lab check was on OH, water and small molecules on oxides, half of them on TiO₂. r²SCAN missed 14 measured shifts between two lines of one element in one sample by 0.30 eV on average, or 11% of their mean size (HSE06 by 0.31 eV and PBEsol by 0.29 eV), and by 1.1 at most, and had the right sign in 14 of the 14 of 0.2 eV or more. It missed 4 distances between lines of unlike elements by 0.34 eV on average, or 0.16% (HSE06 by 0.26 eV and PBEsol by 0.53 eV), and by 0.5 at most. That met our own marks. It had no case like this one, with such a species on this sort of substrate, so these values' errors may be larger. A transition metal's own line in a compound is less sure: r²SCAN missed 6 measured shifts of Ti, Cr, Fe and Co between gases by 0.45 eV on average, or 18% (HSE06 by 0.30 eV). The scale of Zr is set in a metallic crystal, and carries over to other materials less well. On such scales r²SCAN's binding energies of gases were off from measurements by -0.1 to +0.1 eV for Sn, -1.2 to -0.3 eV for Ti, -1.1 to -0.3 eV for Cr, +0.3 to +0.4 eV for Fe and +0.2 to +0.9 eV for Co (at most 0.3%), and no other element was tested. A distance between such a line and another element's has that error too, and shifts between like compounds should be surer. On the molecules by which we chose the PAW files, r²SCAN's shifts differed on average from those of all-electron PySCF, whose whole core relaxes, by 0.05 eV for C (1%; 10 molecules; 0.03 eV in the final-state part alone), 0.04 eV for N (1%; 8 molecules; 0.02 eV in the final-state part alone), 0.05 eV for Zr (2%; 4 molecules; 0.05 eV in the final-state part alone) and 0.03 eV for O (2%; 8 molecules; 0.05 eV in the final-state part alone). In tests on a few insulators and semiconductors, a line moved by 0.03 eV on average and 0.16 at most with the holes twice as far apart, at the same coverage (21 holes, in PBEsol); by 0.03 eV on average and 0.10 at most with a thicker slab (9 holes, in PBEsol); by 0.01 eV on average and 0.08 at most with a finer k-mesh (15 holes, in PBEsol); by 0.03 eV on average and 0.13 at most with a cutoff of 600 eV and exact projectors (9 holes, in r²SCAN). Between our thin slabs of one compound, the distance of the substrate's own lines from each other varies by up to about 0.4 eV (0.7 in SrTiO₃). No shift of a surface species from a free molecule was checked against measurements, and such a one also has the error of the face's vacuum level. The lines are for this coverage, and include the field of the species in the other cells. In three PBEsol tests outside metals, a quarter of the coverage moved a line by 0.14 to 0.37 eV, or 14 to 27% of the species' change to the vacuum level. A line also depends on its structure: bonds 0.02 Å shorter moved one molecule's Hf 4f by 0.22 eV.", "substrate": {"about": "Its own lines are of a hole on one atom near the clean slab's middle, which is only 5 Å under its outermost atoms, moved by their initial-state shifts to the mean of that element's atoms there.", "binding_energy_eV": {"Zr 3d5/2": {"r²SCAN": 186.1, "HSE06": 186.12, "PBEsol": 185.78}, "O 1s": {"r²SCAN": 534.66, "HSE06": 534.63, "PBEsol": 534.83}}, "standard_deviation_of_those_atoms'_levels_in_r²SCAN_eV": {"Zr": 0.05, "O": 0.22}, "electronic_permittivity_in_the_slab's_middle_in_r²SCAN": 4.9, "change_of_the_vacuum_level_from_the_clean_face's_in_r²SCAN_eV": -0.87}, "lines": [{"line": "C 1s", "atom": "C1", "which_is": "C in IMe, bonded to 2 N, and to Zr of the surface", "atoms_like_it_with_itself": 1, "bond_lengths_ang": {"N": [1.36, 1.37], "surface Zr": [2.49]}, "height_over_the_clean_face's_outermost_heavy_atom_ang": 1.3, "binding_energy_eV": {"r²SCAN": 290.38, "HSE06": 290.58, "PBEsol": 290.49}, "shifts": [{"from": "free IMe's C bonded to 2 N", "eV": {"r²SCAN": 0.33, "HSE06": 0.34, "PBEsol": 0.3}, "initial-state_part_in_r²SCAN_eV": 1.62, "final-state_part_in_r²SCAN_eV": -1.29}], "in_r²SCAN": {"bader_charge_without_and_with_the_hole_e": [0.73, -0.09], "species'_gain_of_bader_electrons_with_the_hole": 0.18, "correction_for_the_hole's_images_already_included_eV": 2.8}}, {"line": "N 1s", "atom": "N2", "which_is": "N in IMe, bonded to 3 C", "atoms_like_it_with_itself": 2, "bond_lengths_ang": {"C": [1.36, 1.37, 1.46]}, "height_over_the_clean_face's_outermost_heavy_atom_ang": 2.1, "binding_energy_eV": {"r²SCAN": 405.81, "HSE06": 405.86, "PBEsol": 405.9}, "shifts": [{"from": "free IMe's N bonded to 3 C", "eV": {"r²SCAN": 0.0, "HSE06": 0.01, "PBEsol": -0.06}, "initial-state_part_in_r²SCAN_eV": 1.21, "final-state_part_in_r²SCAN_eV": -1.21}], "in_r²SCAN": {"bader_charge_without_and_with_the_hole_e": [-1.31, -1.21], "species'_gain_of_bader_electrons_with_the_hole": 0.15, "range_of_the_like_atoms'_initial-state_shifts_from_this_one_eV": [0.0, 0.1], "correction_for_the_hole's_images_already_included_eV": 2.8}}, {"line": "C 1s", "atom": "C3", "which_is": "C in IMe, bonded to 3 H and N", "atoms_like_it_with_itself": 1, "bond_lengths_ang": {"H": [1.09, 1.09, 1.09], "N": [1.46]}, "height_over_the_clean_face's_outermost_heavy_atom_ang": 1.7, "binding_energy_eV": {"r²SCAN": 290.91, "HSE06": 290.94, "PBEsol": 290.85}, "shifts": [{"from": "free IMe's C bonded to 3 H and N", "eV": {"r²SCAN": -0.85, "HSE06": -0.83, "PBEsol": -0.89}, "initial-state_part_in_r²SCAN_eV": 0.39, "final-state_part_in_r²SCAN_eV": -1.24}], "in_r²SCAN": {"bader_charge_without_and_with_the_hole_e": [0.32, -0.76], "species'_gain_of_bader_electrons_with_the_hole": 0.11, "correction_for_the_hole's_images_already_included_eV": 2.76}}, {"line": "C 1s", "atom": "C4", "which_is": "C in IMe, bonded to 3 H and N", "atoms_like_it_with_itself": 1, "bond_lengths_ang": {"H": [1.09, 1.09, 1.09], "N": [1.46]}, "height_over_the_clean_face's_outermost_heavy_atom_ang": 1.7, "binding_energy_eV": {"r²SCAN": 291.43, "HSE06": 291.47, "PBEsol": 291.35}, "shifts": [{"from": "free IMe's C bonded to 3 H and N", "eV": {"r²SCAN": -0.33, "HSE06": -0.3, "PBEsol": -0.39}, "initial-state_part_in_r²SCAN_eV": 0.88, "final-state_part_in_r²SCAN_eV": -1.21}], "in_r²SCAN": {"bader_charge_without_and_with_the_hole_e": [0.37, -0.74], "species'_gain_of_bader_electrons_with_the_hole": 0.11, "correction_for_the_hole's_images_already_included_eV": 2.76}}, {"line": "C 1s", "atom": "C5", "which_is": "C in IMe, bonded to H, C and N", "atoms_like_it_with_itself": 2, "bond_lengths_ang": {"H": [1.08], "C": [1.35], "N": [1.37]}, "height_over_the_clean_face's_outermost_heavy_atom_ang": 3.4, "binding_energy_eV": {"r²SCAN": 290.87, "HSE06": 290.95, "PBEsol": 290.91}, "shifts": [{"from": "free IMe's C bonded to H, C and N", "eV": {"r²SCAN": -0.01, "HSE06": 0.0, "PBEsol": -0.06}, "initial-state_part_in_r²SCAN_eV": 0.99, "final-state_part_in_r²SCAN_eV": -1.0}], "in_r²SCAN": {"bader_charge_without_and_with_the_hole_e": [-0.79], "species'_gain_of_bader_electrons_with_the_hole": 0.13, "correction_for_the_hole's_images_already_included_eV": 2.92}}, {"line": "Zr 3d5/2", "atom": "Zr6", "which_is": "surface Zr bonded to 6 O, and to C of the species", "atoms_like_it_with_itself": 1, "bond_lengths_ang": {"O": [2.08, 2.16, 2.17, 2.18, 2.23, 2.25], "species C": [2.49]}, "height_over_the_clean_face's_outermost_heavy_atom_ang": -1.2, "binding_energy_eV": {"r²SCAN": 186.22, "HSE06": 186.26, "PBEsol": 185.89}, "shifts": [{"from": "the substrate's own line", "eV": {"r²SCAN": 0.12, "HSE06": 0.13, "PBEsol": 0.1}, "initial-state_part_in_r²SCAN_eV": 0.12, "final-state_part_in_r²SCAN_eV": 0.0}], "in_r²SCAN": {"bader_charge_without_and_with_the_hole_e": [2.65, 2.66], "correction_for_the_hole's_images_already_included_eV": 2.38}}, {"line": "O 1s", "atom": "O7", "which_is": "surface O bonded to H and Zr", "atoms_like_it_with_itself": 1, "bond_lengths_ang": {"H": [0.96], "Zr": [2.06]}, "hydrogen_bonds": ["accepted from O, 2.25 Å from the H"], "height_over_the_clean_face's_outermost_heavy_atom_ang": 0.4, "binding_energy_eV": {"r²SCAN": 535.37, "HSE06": 535.32, "PBEsol": 535.44}, "shifts": [{"from": "the substrate's own line", "eV": {"r²SCAN": 0.71, "HSE06": 0.69, "PBEsol": 0.62}, "initial-state_part_in_r²SCAN_eV": -0.29, "final-state_part_in_r²SCAN_eV": 1.0}], "in_r²SCAN": {"bader_charge_without_and_with_the_hole_e": [-1.27, -0.78], "correction_for_the_hole's_images_already_included_eV": 2.47}}], "agreement_of_the_functionals": {"shifts_whose_sign_they_agree_on": 5, "shifts_whose_sign_they_disagree_on": 0, "other_shifts_within_0.1_eV_of_zero_in_one_or_more": 2, "their_mean_span": "0.06 eV, or 19% of the shifts' mean size"}, "clean_face's_top_atoms'_binding_energies_in_r²SCAN_eV": ["O bonded to H and 2 Zr, 0.0 Å deep: 535.68", "O bonded to H and 2 Zr, 0.3 Å deep: 536.22", "Zr bonded to 7 O, 1.2 Å deep: 186.55", "O bonded to 3 Zr, 1.2 Å deep: 534.07", "Zr bonded to 6 O, 1.7 Å deep: 185.88", "O bonded to 4 Zr, 2.6 Å deep: 534.58", "Zr bonded to 7 O, 2.0 Å deep: 186.24", "O bonded to 3 Zr, 1.8 Å deep: 534.34", "O bonded to 3 Zr, 2.8 Å deep: 534.17"], "structure": {"about": "In Å, with z along the outward normal. The atoms with lines are numbered, and the rest of the species and the slab's nearest atoms follow.", "cell_ang": [[11.97, 0.0, 0.0], [-4.981, 11.115, 0.0], [0.0, 0.0, 25.0]], "atoms": ["C1 0.00 0.00 0.00", "N2 -0.09 -1.06 0.85", "C3 0.00 -2.47 0.48", "C4 0.02 2.48 0.48", "C5 -0.28 -0.67 2.15", "Zr6 0.30 -0.06 -2.47", "O7 -2.82 -1.96 -0.85", "N -0.11 1.07 0.84", "C -0.29 0.68 2.15", "H -0.88 2.84 -0.02", "H 0.19 3.05 1.39", "H 0.89 2.60 -0.17", "H -0.39 1.39 2.95", "H -0.38 -1.37 2.95", "H -0.96 -2.79 0.08", "H 0.79 -2.58 -0.26", "H 0.25 -3.03 1.37", "H -3.69 -1.80 -0.47", "Zr -2.72 -1.63 -2.87", "O 1.36 -0.83 -4.09", "O -0.78 1.79 -2.21", "O -0.62 -2.02 -2.37", "O 1.76 1.56 -2.42", "O -1.52 -0.02 -3.77", "O 2.08 -1.11 -1.57", "H -3.79 -3.97 -1.14", "O -4.75 -2.22 -2.75", "H 2.56 -0.54 -0.97", "H 3.42 -3.42 -0.90", "Zr 0.49 3.33 -2.90", "O -3.84 0.21 -2.72", "O 1.80 -3.46 -3.00", "Zr -0.20 -4.03 -2.90", "O -4.35 -4.67 -1.53", "O -2.32 -3.58 -3.61", "O -3.76 2.68 -1.49", "Zr 3.10 -1.88 -3.29", "H -4.06 1.88 -1.04", "O 2.49 3.95 -2.94", "Zr -2.61 1.82 -3.23", "O 0.06 5.26 -2.46"]}, "run_times": ["the ground state of a slab in VASP, in PBEsol and then r²SCAN and then HSE06, with its answer to a field (141 atoms): 3,059 s on 16 vCPUs (AMD EPYC).", "a core hole of a slab in VASP, in PBEsol and then r²SCAN and then HSE06, 7 runs (141 atoms): 1,602 to 3,201 s each on 16 vCPUs (AMD EPYC, Intel Xeon)."]}